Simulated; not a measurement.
{"formula": "MgTi2O5", "space_group": "Cmcm", "property": "relaxed structure and ground state", "method": {"name": "optB86b-vdW", "program": "VASP 6.6.1", "in_general": "The crystal is relaxed with density functional theory in VASP, a plane-wave PAW code, using optB86b-vdW, a nonlocal van der Waals functional, with spin. DFT starts from a learned potential's guess (PET-MAD or PET-OMat) where that lies near the starting structure, and from the starting structure too where the guess goes far. A few collinear magnetic orders are tried wherever a moment survives, and the relaxation keeps the starting symmetry unless such an order lowers it. All this is at 0 K, for perfectly ordered crystals, without zero-point energy, spin–orbit coupling or a Hubbard U. VASP gives the energies, forces and stresses, and our own optimiser moves the atoms and the cell, with the stress corrected for the finite cutoff.", "caveats": ["Real samples have Mg and Ti partly exchanged. This is the fully ordered structure."]}, "structure": {"cell": {"a": 3.737, "b": 9.749, "c": 10.043}, "sites": [["Mg", "4c", 0, 0.1966, 0.25], ["Ti", "8f", 0, 0.1326, 0.567], ["O", "4c", 0, 0.7834, 0.25], ["O", "8f", 0, 0.0465, 0.1133], ["O", "8f", 0, 0.3143, 0.0618]], "relaxed_in": "optB86b-vdW", "starting_structure": "a calculated one from the Materials Project", "before_relaxation": {"space_group": "Cmcm", "cell": {"a": 3.741, "b": 9.735, "c": 10.001}, "sites": [["Mg", "4c", 0, 0.1964, 0.25], ["Ti", "8f", 0, 0.1333, 0.5667], ["O", "4c", 0, 0.7832, 0.25], ["O", "8f", 0, 0.0469, 0.1132], ["O", "8f", 0, 0.3134, 0.0621]]}}, "values": {"volume_Å3_per_atom": 11.43, "density_g_per_cm3": 3.63, "formation_energy_eV_per_atom": -3.185, "band_gap_eV": 2.83, "least_direct_gap_eV": 2.86, "magnetic_order": "none"}, "notes_on_the_results": {"notes": ["Relaxed MgTi₂O₅: space group Cmcm, 16 atoms in the primitive cell, 11.43 Å³ per atom, 3.63 g/cm³", "Neighbours: Mg has 6 O (2 at 2.01, 2 at 2.05 and 2 at 2.21 Å). Ti has 6 O at 1.81 to 2.19 Å [TiO₆ octahedron, uneven bonds, angles 77 to 105°]. O1 has 2 Ti at 2.01 Å and 2 Mg at 2.05 Å. O2 has 2 Ti at 1.81 and 2.00 Å and 1 Mg at 2.01 Å. O3 has 3 Ti (2 at 1.94 and 1 at 2.19 Å, the nearest two 149° apart) and 1 Mg at 2.21 Å. The shortest Ti–Ti distance is 2.92 Å, Mg–Ti 3.10 Å and Mg–Mg 3.74 Å.", "Formation energy: −3.185 eV per atom, from hcp Mg (space group P6_3/mmc), ω-Ti (space group P6/mmm; optB86b-vdW puts this form 11 meV per atom lower than hcp Ti) and O₂ molecules.", "Magnetism: no moments survive from a start with parallel spins.", "Band gap (optB86b-vdW): 2.83 eV, indirect, from Γ to the zone-boundary point k = (0, 1, 0). The least direct gap is 2.86 eV, at Γ. Here k is in the reciprocal axes of the conventional cell."]}, "run_times": {"this_calculation": ["VASP, optB86b-vdW single point, 2 runs (16 atoms): 55 s (24 k-points, spin-polarised, light settings) and 96 s (108 k-points) on 32 vCPUs.", "The learned potential PET-OMat, finite-difference Hessian to precondition DFT's relaxation (16 atoms): 9 s on 4 vCPUs (Intel Xeon).", "VASP, optB86b-vdW relaxation (16 atoms, 24 k-points, 3 steps): 1.9 min on 32 vCPUs (AMD EPYC).", "VASP, optB86b-vdW single point with band energies (16 atoms, 48 k-points, bands at 93 k-points): 2.4 min on 32 vCPUs (Intel Xeon).", "Together these used 3.6 vCPU-hours."]}}